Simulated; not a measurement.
{"formula": "AuSbO4", "space_group": "C2/c", "property": "elastic stiffness", "method": {"name": "r²SCAN, from the stresses under strains of about 1% with the atoms relaxed, at 0 K", "program": "dft", "known_error": "In our tests of r²SCAN on semiconductors and insulators without moments, the bulk modulus was typically 6% from the measured one (167 crystals), and the shear modulus 4%, mostly too high (57)."}, "notes": ["The constants are the independent ones, in Voigt's notation, with x along a and y in the plane of a and b.", "The first three moduli are a polycrystal's, as Hill's means of Reuss's and Voigt's bounds, and they give the sound speeds and the Debye temperature. The hydrostatic bulk modulus is a single crystal's, in the limit of zero pressure. The minimum conductivity is Cahill's estimate of what vibrations alone would carry in the same solid fully disordered, at high temperature, and isn't the crystal's.", "An elastically stable crystal can still have unstable vibrations.", "The values leave out spin–orbit coupling.", "The remaining notes are on the crystal's structure and ground state.", "In our tests on compounds of Rh, Ir, Pd, Pt or Au with oxygen or a halogen, the gap in r²SCAN was typically 30 to 50% narrower than HSE06's, which may itself be too wide."], "caution": "Some of these results are doubtful; see the notes after them.", "values": {"bulk_modulus_GPa": 40.5, "shear_modulus_GPa": 23.8, "young_modulus_GPa": 59.8, "poisson_ratio": 0.25, "elastically_stable": true, "elastic_constants_GPa": {"C11": 87.5, "C12": 42.8, "C13": 20.5, "C22": 41.8, "C23": 16.5, "C33": 115, "C44": 26.4, "C55": 17.7, "C66": 51.2, "C15": 2.7, "C25": 5.8, "C35": -10.9, "C46": 10.2}, "density_g_per_cm3": 6.39, "hydrostatic_bulk_modulus_GPa": 36.1, "bulk_modulus_bounds_GPa": [36.1, 44.9], "shear_modulus_bounds_GPa": [17.6, 30.0], "universal_anisotropy_index": 3.8, "bulk_over_shear_modulus": 1.7, "young_moduli_along_x_y_z_GPa": [43.0, 18.9, 98.5], "linear_compressibilities_along_x_y_z_per_TPa": [-1.3, 23.9, 5.06], "longitudinal_sound_speed_km_per_s": 3.36, "transverse_sound_speed_km_per_s": 1.93, "mean_sound_speed_km_per_s": 2.14, "debye_temperature_K": 250, "minimum_lattice_thermal_conductivity_W_per_m_K": 0.62}, "structure": {"cell": {"a": 8.678, "b": 7.052, "c": 6.515, "beta": 93.8}, "sites": [["Au", "4c", 0.25, 0.25, 0], ["Sb", "4e", 0, 0.5138, 0.25], ["O", "8f", 0.0272, 0.3163, 0.0291], ["O", "8f", 0.2172, 0.4324, 0.7689]], "relaxed_in": "r²SCAN", "starting_structure": "a guess, made by putting other elements into another crystal's structure, and relaxing or resizing it with learned potentials"}, "ground_state": {"method": "r²SCAN", "program": "dft", "energy_above_hull_meV_per_atom": 88, "magnetic_order": "none"}, "notes_on_the_results": {"notes": ["The crystal is so anisotropic that its polycrystal's shear modulus, and what follows from that, is only a rough guide.", "The remaining notes are on the crystal's structure and ground state.", "Another structure of this formula, one from Alexandria in space group Cmmm, lies 45 meV per atom below the crystal."]}, "run_times": {"this_property": ["r²SCAN relaxation in a fixed cell for the elastic constants, 9 runs (12 atoms, 96 k-points): from 4 s (1 step) to 27 s (6 steps) on 16 vCPUs, summing to 2.2 min."]}}